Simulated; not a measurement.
{"conductor": "CuAl2 (θ phase)", "boundary": "Σ5 (310)[001] symmetric tilt boundary", "disorientation_deg": 36.9, "guest": "Mg in place of Cu", "series": ["The resistance that guests add to the Σ5 (310)[001] symmetric tilt boundary of CuAl2 (θ phase)", "The resistance that Mg adds to conductors' grain boundaries"], "method": "Landauer transmission at zero bias between two semi-infinite perfect crystals, from plane-wave PAW DFT in our DFT code, in r²SCAN, PBEsol and LAK (the meta-GGA of Lebeda, Aschebrock and Kümmel), all on one structure. The junction's potential comes from a slab of 162 atoms, with about 15 Å or more of each crystal, k-points that span 38 Å or more, a Gaussian smearing of 0.1 eV and no search for lower electronic states. Each crystal's potential comes from a bulk run of its own. The plane waves fade out smoothly around 450 eV in r²SCAN, 360 eV in PBEsol and 570 eV in LAK. The conductance per area, G, is averaged over the electrons' energies at 300 K, with the atoms at rest, and is summed over 1,252 inequivalent k-points in r²SCAN, which the program refined. With G₁ and G₂ the perfect crystals' ballistic conductances, the specific resistance is 1/G − (1/G₁ + 1/G₂)/2, a formula that takes the arriving electrons' directions to be randomised. 1 fΩ m² is 10⁻¹⁵ Ω m². Those sizes and methods are of the cell with 2.2 guests per nm². The clean boundary has the same cutoffs, in its own repeat.", "structure_found_by": "The clean boundary is flat, ordered and at 0 K. 829 trials on interatomic potentials, ranked by the learned potential PET-MAD, proposed its forms, at the crystal's own composition. r²SCAN relaxed the best in a periodic bicrystal, whose boundaries are about 13 Å apart, and this is the lowest that ended soundly, or the simplest that ties with it. It was then set between two perfect crystals at r²SCAN's lattice, which were held at the offset of that bicrystal's grains, and r²SCAN relaxed the 21 Å between them again, in a slab with about 7 Å or more of each. At 1.1 guests per nm², a learned potential proposed the guest's sites, r²SCAN relaxed 3 of them, and the lowest sound one was taken. Each denser cell starts from that site in a smaller repeat, with no new search, so it needn't be the lowest form at its coverage, and whether it would form wasn't calculated. Every cell was relaxed as a bicrystal with guests at one of its two boundaries, whose grains could part and slide, and then between perfect crystals as the clean one was. The guests are an ordered array, and not a random one. The dilute guest had no moment over 0.1 μB, so no cell has spin.", "tests": "On 15 ordered grain boundaries in 11 conductors, 25 Å of each crystal in the slab changed the resistance by at most 0.5%. Relaxing a region about 10 Å thicker around each of those boundaries changed its resistance by at most 2%. As a second code, SIESTA with TBtrans repeated 200 of our smaller ordered boundaries in PBEsol, on the same structures and by the same formula. Of those, 95 had a guest, and 183 were drawn at random. It gave no result on 2 more. Our DFT code's whole resistance differed from SIESTA's by a median 1.3%, and by at most 20%. In seven null tests, in which the guest was the host's own atom in a shaken supercell, the resistance came within 1.5% of the clean boundary's, and our margin for a real change is twice that. Without the refined run, what the guests add in the main method moved by a median 0.2% of the clean boundary's resistance, and by at most 3%, in 51 cells of 19 cases. A null test at copper's coherent twin was then 3.6% off, so without that run the margin is 7% at a boundary that reflects under a tenth.", "lab_check": "We found no usable measurement of what a known amount of an impurity adds to a boundary's resistance. On elemental metals' clean boundaries this method missed its lab check, as in earlier studies, since real polycrystals resisted up to several times as much.", "doubts": ["Some of these results are doubtful; see the notes after them."], "the_dilute_site": {"about": "In r²SCAN, PBEsol and RPBE, on r²SCAN's structures, scaled to each method's lattice, at a fixed length and at 0 K. A negative energy favours the boundary over the guest's lowest such site in the bulk. In 20 tests, twice the area moved such an energy by about 0.04 eV on average (3 to 6% of the mean size), and by 0.2 eV at most. The lab check above isn't of these energies.", "sort": "in place of Cu", "distance_from_the_boundary's_plane_A": 0.0, "segregation_energy_eV": {"r²SCAN": -0.26, "PBEsol": -0.16, "RPBE": -0.21}}, "by_coverage": [{"guests_per_nm2": 1.1, "guests'_spacing_along_their_rows_and_between_those_A": [9.6, 9.5], "doubts": ["Some of these results are doubtful; see the notes after them."], "results": {"r²SCAN": {"specific_resistance_fOhm_m2": 0.583, "conductance_per_fOhm_m2": 0.6013, "perfect_crystal's_ballistic_conductance_per_fOhm_m2": 0.926, "percent_of_channels_reflected": 35.1, "program's_estimate_of_the_k_sum's_error_in_the_conductance_percent": 0.7}, "PBEsol": {"specific_resistance_fOhm_m2": 0.525, "conductance_per_fOhm_m2": 0.6367, "perfect_crystal's_ballistic_conductance_per_fOhm_m2": 0.956, "percent_of_channels_reflected": 33.4, "program's_estimate_of_the_k_sum's_error_in_the_conductance_percent": 0.7}, "LAK": {"specific_resistance_fOhm_m2": 0.607, "conductance_per_fOhm_m2": 0.5857, "perfect_crystal's_ballistic_conductance_per_fOhm_m2": 0.909, "percent_of_channels_reflected": 35.6, "program's_estimate_of_the_k_sum's_error_in_the_conductance_percent": 0.7}}, "clean_boundary's_specific_resistance_fOhm_m2": {"r²SCAN": 0.502, "PBEsol": 0.447, "LAK": 0.524}, "added_resistance_fOhm_m2": {"r²SCAN": 0.081, "PBEsol": 0.078, "LAK": 0.083}, "added_as_percent_of_the_clean": {"r²SCAN": 16, "PBEsol": 17, "LAK": 16}, "agreement": "All 3 methods with a value have it raise the resistance, by 16% to 17%.", "in_r²SCAN": {"guest's_neighbours_within_1.25_times_its_shortest_bonds_A": {"Cu": [2.42, 2.43], "Al": [2.72, 2.74, 2.74, 2.78, 2.78, 2.81, 2.87, 2.87]}, "widening_over_the_clean_boundary_A": 0.08, "grains'_slide_from_the_start_A": 0.0, "largest_change_in_a_distance_under_3.5_A_from_the_start_A": 0.04, "guest's_Bader_charge_e": 1.53}, "notes_on_the_results": {"doubts": ["In r²SCAN and PBEsol and LAK this cell or the clean one lacks the second, refined self-consistent run, so their difference is less sure."]}}, {"guests_per_nm2": 2.2, "guests'_spacing_along_their_rows_and_between_those_A": [4.8, 9.5], "doubts": ["Some of these results are doubtful; see the notes after them."], "results": {"r²SCAN": {"specific_resistance_fOhm_m2": 0.589, "conductance_per_fOhm_m2": 0.5985, "perfect_crystal's_ballistic_conductance_per_fOhm_m2": 0.924, "percent_of_channels_reflected": 35.3, "program's_estimate_of_the_k_sum's_error_in_the_conductance_percent": 0.8}, "PBEsol": {"specific_resistance_fOhm_m2": 0.531, "conductance_per_fOhm_m2": 0.6341, "perfect_crystal's_ballistic_conductance_per_fOhm_m2": 0.956, "percent_of_channels_reflected": 33.7, "program's_estimate_of_the_k_sum's_error_in_the_conductance_percent": 0.6}, "LAK": {"specific_resistance_fOhm_m2": 0.613, "conductance_per_fOhm_m2": 0.5832, "perfect_crystal's_ballistic_conductance_per_fOhm_m2": 0.908, "percent_of_channels_reflected": 35.8, "program's_estimate_of_the_k_sum's_error_in_the_conductance_percent": 0.8}}, "clean_boundary's_specific_resistance_fOhm_m2": {"r²SCAN": 0.502, "PBEsol": 0.447, "LAK": 0.524}, "added_resistance_fOhm_m2": {"r²SCAN": 0.087, "PBEsol": 0.084, "LAK": 0.089}, "added_as_percent_of_the_clean": {"r²SCAN": 17, "PBEsol": 19, "LAK": 17}, "agreement": "All 3 methods with a value have it raise the resistance, by 17% to 19%.", "in_r²SCAN": {"guest's_neighbours_within_1.25_times_its_shortest_bonds_A": {"Cu": [2.41, 2.42], "Al": [2.72, 2.73, 2.75, 2.76, 2.81, 2.82, 2.85, 2.88]}, "widening_over_the_clean_boundary_A": 0.17, "grains'_slide_from_the_start_A": 0.2, "largest_change_in_a_distance_under_3.5_A_from_the_start_A": 0.48, "guest's_Bader_charge_e": 1.51}, "notes_on_the_results": {"doubts": ["In r²SCAN and PBEsol and LAK this cell or the clean one lacks the second, refined self-consistent run, so their difference is less sure."]}}], "the_boundary": {"about": "In r²SCAN, for the clean boundary in the periodic bicrystal. A bond joins unlike atoms within 3.2 Å. An atom is disturbed if its neighbours lie, as a root mean square, over a tenth of the shortest bond from their places in either grain.", "lattice_constants_A": [6.001, 6.001, 4.8], "energy_J_m2": 0.273, "excess_volume_A3_per_A2": 0.07, "repeat's_area_A2": 45.5, "the_boundary's_plane_is": "a mirror", "disturbed_atoms_per_nm2": 22.0, "net_bonds_missing_per_nm2": 0.0, "shortest_distances_A": {"bicrystal": {"Al–Al": 2.64, "Al–Cu": 2.38, "Cu–Cu": 2.35}, "bulk": {"Al–Al": 2.7, "Al–Cu": 2.56, "Cu–Cu": 2.4}}}, "structure_at_2.2_guests_per_nm2": {"guest's_place_among_the_atoms_between_counted_from_0": 30, "repeat_in_the_plane_A": [[4.7997, 0.0, 0.0], [2.3999, 9.4891, 0.0]], "lower_crystal": {"fills_the_heights_below_A": 2.871, "vectors_A": [[4.7997, 0.0, 0.0], [-2.3999, 9.4891, 0.0], [-2.3999, 3.7956, 1.8978]], "atoms_A": [["Cu", 5.998, 8.522, 3.82], ["Cu", 8.398, 8.522, 3.82], ["Al", 4.798, 5.071, 5.978], ["Al", 7.198, 10.075, 5.458], ["Al", 4.798, 8.262, 6.063], ["Al", 7.198, 6.884, 5.374]]}, "atoms_between_A": [["Al", 4.801, 3.092, 3.474], ["Al", 4.798, 6.283, 3.552], ["Cu", 6.0, 8.523, 3.82], ["Cu", 3.598, 8.519, 3.815], ["Al", 2.403, 1.269, 4.078], ["Al", 2.4, 4.473, 4.167], ["Al", 2.398, 6.887, 5.373], ["Al", 4.806, 0.587, 5.454], ["Cu", 1.205, 2.823, 5.708], ["Cu", 3.604, 2.826, 5.713], ["Al", 4.792, 5.067, 5.97], ["Al", 4.792, 8.259, 6.061], ["Al", 2.419, 1.186, 7.26], ["Al", 2.39, 4.392, 7.32], ["Cu", 5.987, 6.625, 7.608], ["Cu", 3.587, 6.625, 7.62], ["Al", 2.419, 8.872, 7.845], ["Al", 4.825, 2.544, 7.942], ["Al", 4.741, 4.95, 9.141], ["Al", 4.824, 8.181, 9.229], ["Cu", 3.632, 0.906, 9.508], ["Cu", 1.245, 0.926, 9.522], ["Al", 2.383, 3.162, 9.702], ["Al", 2.316, 6.317, 9.831], ["Al", 2.516, 8.809, 11.013], ["Al", 4.815, 2.466, 11.073], ["Cu", 5.938, 4.752, 11.365], ["Cu", 3.498, 4.558, 11.404], ["Al", 4.412, 6.799, 11.56], ["Al", 2.457, 0.713, 11.82], ["Mg", 6.044, 8.064, 13.338], ["Al", 4.825, 4.052, 13.398], ["Al", 4.915, 1.095, 13.411], ["Cu", 3.641, 8.317, 13.444], ["Al", 2.469, 5.629, 13.468], ["Al", 2.421, 2.823, 13.701], ["Al", 2.436, 0.472, 15.097], ["Al", 4.577, 6.706, 15.246], ["Cu", 3.56, 4.464, 15.459], ["Cu", 1.195, 4.562, 15.468], ["Al", 4.823, 2.313, 15.771], ["Al", 2.474, 8.625, 15.804], ["Al", 2.382, 6.171, 17.001], ["Al", 2.411, 2.986, 17.129], ["Cu", 1.239, 0.746, 17.342], ["Cu", 3.635, 0.739, 17.346], ["Al", 4.83, 8.003, 17.621], ["Al", 4.794, 4.784, 17.7], ["Al", 4.833, 2.374, 18.907], ["Al", 2.428, 8.685, 18.998], ["Cu", 6.016, 6.439, 19.233], ["Cu", 3.615, 6.438, 19.234], ["Al", 2.418, 4.206, 19.526], ["Al", 2.427, 0.999, 19.593], ["Al", 4.816, 8.069, 20.791], ["Al", 4.818, 4.88, 20.879], ["Cu", 3.623, 2.635, 21.137], ["Cu", 1.224, 2.638, 21.14], ["Al", 4.823, 0.396, 21.399], ["Al", 2.42, 6.694, 21.477], ["Al", 2.42, 4.28, 22.684], ["Al", 2.422, 1.076, 22.77], ["Cu", 3.618, 8.326, 23.037], ["Cu", 6.02, 8.327, 23.032], ["Al", 4.818, 6.088, 23.3], ["Al", 4.821, 2.894, 23.377]], "upper_crystal": {"fills_the_heights_above_A": 23.98, "vectors_A": [[-4.7997, 0.0, 0.0], [2.3999, -9.4891, 0.0], [2.3999, -3.7956, 1.8978]], "atoms_A": [["Cu", 1.218, 0.732, 17.337], ["Cu", -1.181, 0.732, 17.337], ["Al", 2.418, 4.183, 19.495], ["Al", 0.018, -0.821, 18.975], ["Al", 2.418, 0.992, 19.58], ["Al", 0.018, 2.37, 18.891]]}}, "notes_on_the_results": {"doubts": ["Its disturbed atoms lie in separate layers, or spread over more than 9 Å, so it may include a fault beside the named boundary, and its values are those of the whole."]}, "run_times": ["r²SCAN relaxation between two leads, in our DFT code (114 atoms): 16 s on one H200.", "r²SCAN relaxation of a bicrystal and its third vector, in our DFT code, 2 runs (84 to 168 atoms): 63 to 99 s each on 32 vCPUs (AMD EPYC 9755).", "r²SCAN relaxation of a bicrystal and its third vector, in our DFT code, 2 runs (84 to 168 atoms): 10 to 11 s each on one H100.", "r²SCAN relaxation between two leads, in our DFT code, 2 runs (114 to 228 atoms): 120 to 263 s each on 32 vCPUs (AMD EPYC 9755, Intel Xeon).", "r²SCAN transmission in our DFT code, 2 runs (162 to 324 atoms): 82 to 424 s each on one H100.", "PBEsol transmission in our DFT code (324 atoms): 306 s on one H100.", "LAK transmission in our DFT code, 2 runs (162 to 324 atoms): 117 to 522 s each on one H100.", "PBEsol transmission in our DFT code, 2 runs (162 atoms): 914 to 4,007 s each on 32 vCPUs (AMD EPYC 9755, Intel Xeon).", "r²SCAN transmission in our DFT code (162 atoms): 2,678 s on 32 vCPUs (Intel Xeon).", "LAK transmission in our DFT code (162 atoms): 2,590 s on 32 vCPUs (AMD EPYC)."]}